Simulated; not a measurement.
{"formula": "RhAu8", "space_group": "I4/mmm", "property": "Mössbauer parameters", "of": {"nucleus": "197Au"}, "method": {"name": "r²SCAN", "program": "dft", "known_error": "Those of linear gold(I) were 11 to 38% too small, and those of square-planar gold(III) up to 1.9 mm/s off, most of all where the measured one is near zero."}, "notes": ["Spin–orbit coupling is left out, which can move the gradients at and beside Au. In our tests it moved some heavy elements' by next to nothing, and Bi's in Bi₂Se₃ by over half."], "caution": "Some of these results are doubtful; see the notes after them.", "structure": {"cell": {"a": 8.68, "c": 4.082}, "sites": [["Rh", "2a", 0, 0, 0], ["Au", "8h", 0.3362, 0.3362, 0], ["Au", "8i", 0.3304, 0, 0]], "relaxed_in": "r²SCAN", "starting_structure": "a calculated one from the Alexandria database"}, "values": {"sites": {"Au1": {"isomer_shift_mm_per_s": null, "quadrupole_splitting_mm_per_s": 0.29, "Vzz_1e21_V_per_m2": 2.69, "asymmetry": 0.12, "Vzz_axis": "at right angles to c"}, "Au2": {"isomer_shift_mm_per_s": null, "quadrupole_splitting_mm_per_s": -0.26, "Vzz_1e21_V_per_m2": -2.37, "asymmetry": 0.3, "Vzz_axis": "at right angles to c (along its bonds to Au and Rh)"}}}, "ground_state": {"method": "r²SCAN", "program": "dft", "energy_above_hull_meV_per_atom": 55, "magnetic_order": "none"}, "notes_on_the_results": {"notes": ["The parameters are for atoms at rest. Velocities are for the γ ray of 77.3 keV. The splitting has the sign of eQVzz, for the ground level's tabulated quadrupole moment Q of +547 mb (Stone, IAEA, INDC(NDS)-0833, 2021). A site's number counts its element's sites in the structure's order.", "At Au1 the isomer shift comes out as −0.51 mm/s.", "At Au1, a coarser mesh of k-points changes the quadrupole splitting by 0.02 mm/s.", "At Au2 the isomer shift comes out as −0.64 mm/s.", "By Löwdin's projections in the DFT code, Au1's d orbitals hold 9.75 electrons, and dxy + dx²−y² − (dxz + dyz)/2 − dz² is 0.00, with z along the axis of Vzz; Au2's d orbitals hold 9.76 electrons, and dxy + dx²−y² − (dxz + dyz)/2 − dz² is +0.01, with z along the axis of Vzz. These counts move charge from anions to cations, so they compare only between sites with like neighbours, and to about 0.03 electron. A positive imbalance makes Vzz more positive, but uneven p orbitals, which aren't counted, often outweigh it.", "The isomer shift is against a source in Pt, from the density at the nucleus by a straight line that is fitted to the measured shifts of 12 sites. It misses those by nearly a fifth of their range, so the shift isn't given as a value."]}, "run_times": {"this_property": ["r²SCAN single point with electric field gradients (9 atoms, 2,560 k-points): 2.9 min on 4 vCPUs (Intel Xeon).", "r²SCAN single point with electric field gradients on a coarser k-mesh as a check (9 atoms, 1,296 k-points): 2.1 min on 4 vCPUs (Intel Xeon).", "r²SCAN single point (9 atoms, 648 k-points): 23 s on 4 vCPUs (AMD EPYC).", "Together these used 21 vCPU-minutes."]}}